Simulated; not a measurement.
{"formula": "Cs3TbTm2Te6", "space_group": "C2/m", "property": "band gap", "method": {"name": "HSE06, without phonons or spin–orbit coupling, but for the values that name the coupling", "program": "our DFT code", "known_error": "In our tests on six semiconductors with 4f electrons in the core, HSE06's gap was narrower than the measured one, mostly an edge of absorption, by 0.35 eV on average and by up to 0.6."}, "notes": ["HSE06's band edges were sought on its k-mesh, at points where the ground state's bands lie at or near their edges, and where its own levels pointed to a narrower gap. So a place that symmetry doesn't fix is usually taken from those bands, and is only rough.", "Real 4f levels can lie within the gap, and absorb light below it.", "Coordinates of k are in the reciprocal axes of the conventional cell.", "The remaining notes are on the crystal's structure and ground state.", "Tb and Tm are calculated as trivalent, with their 4f electrons held in the core, so those moments and levels are left out. Their PAW files are pslibrary's, regenerated with an added f projector that was set by agreement with VASP.", "Tm's empty 4f level may really lie below the conduction band, and narrow the gap.", "The ground state's values with spin–orbit coupling are our DFT code's without it, plus the changes that VASP finds in r²SCAN, since our DFT code can't add it with our PAW files that hold 4f electrons in the core."], "caution": "The crystal's structure or ground state is in some doubt; see the notes after the results.", "structure": {"cell": {"a": 7.733, "b": 13.393, "c": 9.215, "beta": 106.24}, "sites": [["Cs", "2a", 0, 0, 0], ["Cs", "4g", 0, 0.335, 0], ["Tb", "2d", 0, 0.5, 0.5], ["Tm", "4h", 0, 0.1668, 0.5], ["Te", "4i", 0.2257, 0, 0.6894], ["Te", "8j", 0.2321, 0.3313, 0.6901]], "relaxed_in": "r²SCAN+rVV10", "starting_structure": "a calculated one from the Alexandria database"}, "values": {"band_gap_eV": 1.9, "gap_type": "indirect", "valence_top_at": "Γ", "conduction_bottom_at": "zone-boundary point k = (0.5, 0.5, −0.5)", "least_direct_gap_eV": 2.57, "least_direct_gap_at": "near k = (0.51, 0.3, −0.45)", "band_gap_with_spin_orbit_eV": 1.59, "least_direct_gap_with_spin_orbit_eV": 2.38}, "ground_state": {"method": "r²SCAN+rVV10", "program": "our DFT code", "energy_above_hull_meV_per_atom": 1, "band_gap_eV": 1.52, "band_gap_with_spin_orbit_eV": 1.22, "magnetic_order_without_4f_moments": "none"}, "notes_on_the_results": {"notes": ["The gap with spin–orbit coupling is HSE06's, less the 0.31 eV that the coupling takes from the gap in VASP's r²SCAN on this structure. That is only an estimate, and may be too wide, since VASP's band edges weren't searched for. The least direct gap with it is estimated in the same way. The coupling can't be added in our DFT code, since our PAW files with 4f electrons in the core are only scalar-relativistic.", "The remaining notes are on the crystal's structure and ground state.", "The ground state's band edges weren't searched for again with spin–orbit coupling, so its gap with that may be too wide."]}, "run_times": {"this_property": ["Our DFT code, HSE06 single point with band energies (12 atoms, 3×3×3 k-mesh, bands at 7 k-points): 4.6 min on 16 vCPUs (Intel Xeon)."]}}